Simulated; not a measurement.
{"formula": "Ta5Nb6Rh", "space_group": "Cmmm", "property": "Bader charges", "method": {"name": "r²SCAN, with Bader's analysis of the density", "program": "our DFT code", "known_error": "In our tests on over 100 crystals, our DFT code's and VASP's mean charges of an element differed by 0.01 e in the median, and by about 0.3 e at most, in perchlorates, where our DFT code's match a calculation with all the electrons."}, "notes": ["Sites are numbered by element in the order of the structure's list, and are given only where an element's atoms differ by 0.05 e or more.", "A Bader charge is not an oxidation state: in a salt it's usually smaller, and in an alloy it also counts how the atoms share the space.", "Our own script averages the atoms' charges, and gives any maximum of the density on a bond between two like atoms of a non-metal or metalloid to those atoms.", "Electrons between the atoms, as in an electride, count as an atom's unless the density has a maximum there.", "The values leave out spin–orbit coupling."], "structure": {"cell": {"a": 4.642, "b": 13.817, "c": 6.582}, "sites": [["Ta", "2a", 0, 0, 0], ["Ta", "4i", 0, 0.3345, 0], ["Ta", "4j", 0, 0.332, 0.5], ["Nb", "4l", 0, 0.5, 0.252], ["Nb", "8n", 0, 0.1655, 0.2518], ["Rh", "2d", 0, 0, 0.5]], "relaxed_in": "r²SCAN", "starting_structure": "a calculated one from the Alexandria database"}, "values": {"mean_charges_e": {"Ta": -0.05, "Nb": 0.28, "Rh": -1.43}, "charges_of_unlike_sites_e": {"Nb1": 0.34, "Nb2": 0.25}, "mean_basin_volumes_Å3": {"Ta": 18.3, "Nb": 16.5, "Rh": 20.6}}, "ground_state": {"method": "r²SCAN", "program": "our DFT code", "energy_above_hull_meV_per_atom": 45, "magnetic_order": "none"}, "repeats": [{"of": "Bader's analysis", "report": ["The program critic2 divided VASP's r²SCAN density of our DFT code's structure among the atoms by Bader's method.", "Bader charges, in e, as each element's mean: Ta −0.07, Nb +0.30 and Rh −1.40.", "Where an element's atoms differ, their charges by site are: Nb1 +0.35 and Nb2 +0.27."]}], "run_times": {"this_property": ["Our DFT code, r²SCAN single point with Bader charges (12 atoms, 432 k-points): 20 s on 16 vCPUs (AMD EPYC)."]}}